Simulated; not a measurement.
{"formula": "NiAg2Zn3", "space_group": "Cmmm", "property": "electric field gradients and quadrupole couplings", "method": {"name": "r²SCAN", "program": "dft", "known_error": "In our tests on 74 crystals, 83 quadrupole couplings of various elements lay typically 10% from the measured ones, and within 25% four times in five, though small ones can be far off."}, "notes": ["The gradients are for atoms at rest. Vzz is the tensor's principal value of largest size. A coupling is the size of eQVzz/h, for the isotope's tabulated quadrupole moment Q (Stone, IAEA, INDC(NDS)-0833, 2021). A site's number counts its element's sites in the structure's order."], "caution": "Some of these results are doubtful; see the notes after them.", "values": {"sites": {"Ni": {"Vzz_1e21_V_per_m2": null}, "Ag1": {"Vzz_1e21_V_per_m2": 5.89, "asymmetry": 0.18}, "Ag2": {"Vzz_1e21_V_per_m2": 2.41, "asymmetry": 0.89}, "Ag3": {"Vzz_1e21_V_per_m2": -1.7, "asymmetry": 0.8}, "Zn1": {"Vzz_1e21_V_per_m2": 1.64, "asymmetry": 0.4, "Vzz_axis": "along a", "isotope": "67Zn", "quadrupole_coupling_size_MHz": 4.84, "highest_NQR_line_MHz": 1.41}, "Zn2": {"Vzz_1e21_V_per_m2": -1.12, "asymmetry": 0.43, "Vzz_axis": "along a", "isotope": "67Zn", "quadrupole_coupling_size_MHz": 3.3, "highest_NQR_line_MHz": 0.957}}}, "structure": {"cell": {"a": 4.236, "b": 12.775, "c": 6.304}, "sites": [["Ni", "4i", 0, 0.3416, 0], ["Ag", "2a", 0, 0, 0], ["Ag", "2d", 0, 0, 0.5], ["Ag", "4j", 0, 0.3358, 0.5], ["Zn", "4l", 0, 0.5, 0.2355], ["Zn", "8n", 0, 0.1784, 0.2164]], "relaxed_in": "r²SCAN", "starting_structure": "a calculated one from the Alexandria database"}, "ground_state": {"method": "r²SCAN", "program": "dft", "energy_above_hull_meV_per_atom": 59, "magnetic_order": "none"}, "notes_on_the_results": {"notes": ["In 10²¹ V/m², Vzz comes out as +0.18 (asymmetry 0.98) at Ni. That isn't given as a value, since it changes much with the k-points.", "At Zn2, a coarser mesh of k-points changes the gradient by 5%.", "At Ag1, Ag2 and Ag3, a coarser mesh of k-points may change the gradient by up to a quarter, or by 0.04 × 10²¹ V/m² where it is small.", "Where the asymmetry is near 1, Vzz's sign and axis say little."]}, "run_times": {"this_property": ["r²SCAN single point with electric field gradients, 2 runs (12 atoms): 9 s (540 k-points) and 16 s (1,050 k-points) on 16 vCPUs (Intel Xeon)."]}}